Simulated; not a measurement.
{"formula": "Ca3BiAs", "space_group": "Pmmn", "property": "dielectric response", "method": {"name": "r²SCAN perturbation theory for the field, and r²SCAN+rVV10 finite displacements for the vibrations, at 0 K", "program": "dft", "known_error": "In our tests against measurements, in r²SCAN, electronic permittivities of main-group and closed-shell compounds were typically 4% too high (65 crystals)."}, "notes": ["In our tests on crystals that have gaps under 1.5 eV and no Pb or Bi, the electronic permittivity was up to 40% off.", "The indices and the reflectance, at normal incidence, hold well below the gap and above the vibrations, and the polarisability is by Clausius and Mossotti's relation. A single permittivity is a mean over directions, and the single index and the reflectance follow from the mean electronic permittivity. The principal indices are listed lowest first, and the birefringence is their spread.", "Tensors have x along a and y in the plane of a and b, and a Born tensor is that of the atom at its site's listed position, with a row for each direction of the field. An element's sites are numbered in the structure's order.", "The listed frequencies are harmonic, at Γ and transverse, with each degenerate set given once. Stability away from Γ wasn't calculated.", "The remaining notes are on the crystal's structure and ground state.", "Without spin–orbit coupling, the gap in r²SCAN+rVV10 of a compound of Pb, Bi or Po can be far wider than the real one, as it is in PbTe and Bi₂Te₃.", "With spin–orbit coupling a gap in r²SCAN+rVV10 is usually too narrow, so it needn't be nearer the real one than the gap without."], "caution": "Some of these results are doubtful; see the notes after them.", "values": {"static_permittivity": null, "electronic_permittivity": 9.16, "ionic_permittivity": null, "refractive_index": 3.03, "principal_refractive_indices": [2.98, 3.021, 3.077], "birefringence": 0.097, "reflectance_below_the_gap": 0.253, "electronic_polarisability_Å3_per_formula_unit": 26.4, "static_permittivity_tensor": null, "electronic_permittivity_tensor": [[8.88, 0, 0], [0, 9.12, 0], [0, 0, 9.47]], "born_charges_e": [{"site": "Ca1", "mean": 1.76, "tensor": [[1.25, 0, 0], [0, 2.33, 0], [0, 0, 1.7]]}, {"site": "Ca2", "mean": 2.29, "tensor": [[2.5, 0, 0], [0, 1.99, 0.3], [0, 0.2, 2.39]]}, {"site": "Bi", "mean": -2.93, "tensor": [[-3.24, 0, 0], [0, -2.84, 0], [0, 0, -2.7]]}, {"site": "As", "mean": -3.42, "tensor": [[-3.02, 0, 0], [0, -3.48, 0], [0, 0, -3.78]]}], "infrared_active_frequencies_cm-1": [29, 83, 90, 95, 121, 178, 179, 182, 192, 216, 256], "permittivity_that_each_adds": null, "other_optical_frequencies_cm-1": [47, 60, 70, 70, 103, 117, 133, 135, 156, 156, 175, 178, 192, 197, 197, 240], "highest_polar_longitudinal_frequency_cm-1": 256}, "structure": {"origin_choice": 2, "cell": {"a": 4.583, "b": 7.231, "c": 9.14}, "sites": [["Ca", "2a", 0.25, 0.25, 0.0728], ["Ca", "4e", 0.25, 0.0098, 0.6611], ["Bi", "2b", 0.25, 0.75, 0.1514], ["As", "2a", 0.25, 0.25, 0.3951]], "relaxed_in": "r²SCAN+rVV10", "starting_structure": "a calculated one from the Alexandria database"}, "ground_state": {"method": "r²SCAN+rVV10", "program": "dft", "energy_above_hull_meV_per_atom": 0, "magnetic_order": "none"}, "notes_on_the_results": {"notes": ["The least direct gap is only 0.96 eV in r²SCAN+rVV10, whose gaps are usually too narrow, and spin–orbit coupling is left out, so the electronic permittivity and the figures that follow from it may be far off.", "The static permittivity is too unsure to count as a result. It rests on a polar vibration so soft, at 29 cm⁻¹, that a small error in the forces would change it by more than a fifth. As calculated, the static permittivity would be 14.6 along a, 75.6 along b and 17.1 along c, with a mean of 35.8. The polar vibrations' mean frequency, weighted by what each adds and taken over inverse squares, is only roughly 33 cm⁻¹.", "The lowest optical vibration's kinetic energy is 80% Ca and 20% Bi, and the highest one's 99% Ca.", "The structure's symmetry forbids piezoelectricity."]}, "run_times": {"this_property": ["r²SCAN+rVV10 finite-difference Γ-point phonons with their ground state, 2 runs (10 atoms): 54 s (90 k-points) and 2.5 min (280 k-points) on 16 vCPUs (AMD EPYC).", "r²SCAN DFPT permittivity and Born charges with their ground state (10 atoms, 90 k-points, further k-points of its own for the field's response): 61 s on 16 vCPUs (AMD EPYC).", "Together these used 70 vCPU-minutes."]}}